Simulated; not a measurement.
{"formula": "RbAgTcF6", "space_group": "P-31c", "property": "effective masses", "method": {"name": "r²SCAN without spin–orbit coupling or phonons, as the bare bands' conductivity masses, averaged over each edge's carriers at 300 K", "program": "The DFT code and BoltzTraP2 26.3.1"}, "notes": ["A carrier's mass is the harmonic mean over directions.", "The distance to the next band is the least at one k-point, among the states within 0.1 eV of the edge.", "A density-of-states mass is that of one band with both spins which would hold as many carriers.", "The moments are held in their order, which a real crystal may have lost at 300 K. Another order, even of nearly the same energy, can halve or double a heavy mass.", "Coordinates of k are in the reciprocal axes of the conventional cell.", "The remaining notes are on the crystal's structure and ground state.", "r²SCAN can choose the wrong magnetic order, or give one to a crystal that really has none."], "caution": "Some of these results are doubtful; see the notes after them.", "values": {"electron_mass_mₑ": 15, "electron_masses_by_direction_mₑ": {"in the ab plane": 15, "along c": 15}, "electron_density_of_states_mass_mₑ": 9.2, "effective_density_of_conduction_states_at_300_K_per_cm3": 7e+20, "conduction_bottom_at": "near k = (0.67, −0.33, 0.08)", "distance_to_the_next_conduction_band_of_its_spin_eV": 0.0, "distance_to_the_conduction_bottom_of_the_other_spin_eV": 0.4, "hole_mass_mₑ": 21, "hole_masses_by_direction_mₑ": {"in the ab plane": 24, "along c": 15}, "hole_density_of_states_mass_mₑ": 14, "effective_density_of_valence_states_at_300_K_per_cm3": 1.4e+21, "valence_top_at": "M", "distance_to_the_next_valence_band_of_its_spin_eV": 0.0, "distance_to_the_valence_top_of_the_other_spin_eV": 0.84}, "structure": {"cell": {"a": 6.425, "c": 7.885}, "sites": [["Rb", "2c", "1/3", "2/3", 0.25], ["Ag", "2b", 0, 0, 0], ["Tc", "2d", "2/3", "1/3", 0.25], ["F", "12i", 0.096, 0.4066, 0.6097]], "relaxed_in": "r²SCAN", "starting_structure": "a calculated one from the Alexandria database"}, "ground_state": {"method": "r²SCAN", "program": "dft", "energy_above_hull_meV_per_atom": 42, "magnetic_order": "ferromagnetic", "kind_of_order_is_decided_in_this_method": false}, "notes_on_the_results": {"notes": ["The remaining notes are on the crystal's structure and ground state.", "The magnetic order is undecided, since the lowest states are too close to rank with confidence.", "The gap depends on the order: in r²SCAN and on the same k-points, another state, with opposed spins and no net moment, has a gap that is 0.09 eV wider.", "Without a U, the gap in r²SCAN of a compound with moments on an open d shell can be several times too narrow."], "on_the_method": {"known_error": "We have no test on magnets or on bands as narrow as its electrons' and holes', whose masses depend strongly on the functional, and whose real carriers often hop as small polarons."}}, "run_times": {"this_property": ["r²SCAN single point with band energies, 6 runs (18 atoms, 180 k-points, spin-polarised): from 10 s (bands at 1 k-point) to 84 s (bands at 320 k-points) on 16 vCPUs (Intel Xeon), summing to 3.7 min.", "BoltzTraP2, band interpolation and Boltzmann transport (18 atoms, 13 bands, 123 irreducible k-points): 5 s on 4 vCPUs (AMD EPYC).", "Together these used 59 vCPU-minutes."]}}